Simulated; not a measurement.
{"formula": "WMoSe2S2", "space_group": "P-3m1", "property": "infrared spectrum", "method": {"name": "r²SCAN+rVV10, from the harmonic vibrations at Γ and the Born charges, with the response to a field in r²SCAN", "program": "dft", "known_error": "In our tests of r²SCAN on 200 measured infrared and Raman lines of 41 crystals, half of the frequencies were within 1.6% and nine in ten within 7%, soft ones worst, but no intensity was compared with a measurement."}, "notes": ["By symmetry, the optical modes are 6A1g + 6Eg, seen in Raman spectra alone; and 5A2u + 5Eu, seen in infrared spectra alone.", "Only a few kinds of bond are examined in naming a mode's motion, so it may also stretch others.", "The lines are at their harmonic, transverse frequencies. Stability away from Γ wasn't calculated. Intensities are areas, averaged over directions and for a mole of the formula as it's written. A relative one has the largest as 100, and is null where symmetry forbids the line. Brackets give the direction of the field that is absorbed. Only the main shares of the kinetic energy are given.", "The values leave out spin–orbit coupling."], "caution": "Some of these results are doubtful; see the notes after them.", "values": {"infrared_active_lines": 10, "strongest_line_cm-1": 293, "its_intensity_km_per_mol": 94.6, "total_intensity_km_per_mol": 110, "highest_polar_longitudinal_frequency_cm-1": 429, "lines": [{"frequency_cm-1": 17, "symmetry": "Eu (⊥ c)", "relative_intensity": 0, "raman_active": false, "kinetic_energy": "W 38%, Se 31%, Mo 19%"}, {"frequency_cm-1": 17, "symmetry": "Eg", "relative_intensity": null, "raman_active": true, "kinetic_energy": "W 40%, Se 29%, Mo 18%"}, {"frequency_cm-1": 25, "symmetry": "Eg", "relative_intensity": null, "raman_active": true, "kinetic_energy": "W 35%, Se 33%, Mo 20%"}, {"frequency_cm-1": 31, "symmetry": "A1g", "relative_intensity": null, "raman_active": true, "kinetic_energy": "W 36%, Se 32%, Mo 20%"}, {"frequency_cm-1": 31, "symmetry": "A2u (∥ c)", "relative_intensity": 0, "raman_active": false, "kinetic_energy": "W 38%, Se 31%, Mo 19%"}, {"frequency_cm-1": 43, "symmetry": "A1g", "relative_intensity": null, "raman_active": true, "kinetic_energy": "W 39%, Se 30%, Mo 18%"}, {"frequency_cm-1": 171, "symmetry": "Eu (⊥ c)", "relative_intensity": 0, "raman_active": false, "kinetic_energy": "Se 100%"}, {"frequency_cm-1": 172, "symmetry": "Eg", "relative_intensity": null, "raman_active": true, "kinetic_energy": "Se 100%"}, {"frequency_cm-1": 246, "symmetry": "A2u (∥ c)", "relative_intensity": 0, "raman_active": false, "kinetic_energy": "Se 100%", "motion": "stretches Mo–Se"}, {"frequency_cm-1": 248, "symmetry": "A1g", "relative_intensity": null, "raman_active": true, "kinetic_energy": "Se 100%", "motion": "stretches Mo–Se"}, {"frequency_cm-1": 290, "symmetry": "Eu (⊥ c)", "relative_intensity": 0, "raman_active": false, "kinetic_energy": "S 100%", "motion": "stretches W–S"}, {"frequency_cm-1": 291, "symmetry": "Eg", "relative_intensity": null, "raman_active": true, "kinetic_energy": "S 100%", "motion": "stretches W–S"}, {"frequency_cm-1": 293, "symmetry": "Eg", "relative_intensity": null, "raman_active": true, "kinetic_energy": "Mo 62%, Se 38%", "motion": "stretches Mo–Se"}, {"frequency_cm-1": 293, "symmetry": "Eu (⊥ c)", "relative_intensity": 100, "raman_active": false, "kinetic_energy": "Mo 62%, Se 38%", "motion": "stretches Mo–Se"}, {"frequency_cm-1": 346, "symmetry": "Eu (⊥ c)", "relative_intensity": 6, "raman_active": false, "kinetic_energy": "S 74%, W 26%", "motion": "stretches W–S"}, {"frequency_cm-1": 346, "symmetry": "Eg", "relative_intensity": null, "raman_active": true, "kinetic_energy": "S 74%, W 26%", "motion": "stretches W–S"}, {"frequency_cm-1": 360, "symmetry": "A2u (∥ c)", "relative_intensity": 6, "raman_active": false, "kinetic_energy": "Mo 62%, Se 38%", "motion": "stretches Mo–Se"}, {"frequency_cm-1": 361, "symmetry": "A1g", "relative_intensity": null, "raman_active": true, "kinetic_energy": "Mo 62%, Se 38%", "motion": "stretches Mo–Se"}, {"frequency_cm-1": 418, "symmetry": "A2u (∥ c)", "relative_intensity": 0, "raman_active": false, "kinetic_energy": "S 100%", "motion": "stretches W–S"}, {"frequency_cm-1": 421, "symmetry": "A1g", "relative_intensity": null, "raman_active": true, "kinetic_energy": "S 99%", "motion": "stretches W–S"}, {"frequency_cm-1": 428, "symmetry": "A2u (∥ c)", "relative_intensity": 4, "raman_active": false, "kinetic_energy": "S 75%, W 25%", "motion": "stretches W–S"}, {"frequency_cm-1": 431, "symmetry": "A1g", "relative_intensity": null, "raman_active": true, "kinetic_energy": "S 76%, W 24%", "motion": "stretches W–S"}]}, "structure": {"cell": {"a": 3.232, "c": 25.626}, "sites": [["W", "2d", "1/3", "2/3", 0.1209], ["Mo", "2d", "1/3", "2/3", 0.6291], ["Se", "2d", "1/3", "2/3", 0.3052], ["Se", "2d", "1/3", "2/3", 0.4366], ["S", "2d", "1/3", "2/3", 0.8189], ["S", "2d", "1/3", "2/3", 0.9393]], "relaxed_in": "r²SCAN+rVV10", "starting_structure": "a calculated one from the Alexandria database"}, "ground_state": {"method": "r²SCAN+rVV10", "program": "dft", "energy_above_hull_meV_per_atom": 13, "magnetic_order": "none"}, "notes_on_the_results": {"notes": ["The Born charges, as means over directions and each element's atoms, are −0.38 for W, −1.34 for Mo, 0.67 for Se and 0.19 for S. A line's dipole needn't follow from the mean Born charges, since their principal values run from −1.70 to −0.60 for Mo and from 0.29 to 0.85 for Se.", "The lowest vibration at Γ, at 17 cm⁻¹, is too near zero to tell whether the crystal would distort.", "The remaining notes are on the crystal's structure and ground state.", "The crystal's relaxation began in space group P3m1 with 12 atoms in the primitive cell, and ended within 0.03 Å of the higher symmetry of space group P-3m1.", "At its size, the gap in r²SCAN+rVV10 is typically 20 to 40% too narrow, by our tests, and can be under half the real one."]}, "run_times": {"this_property": ["r²SCAN+rVV10 finite-difference Γ-point phonons with their ground state (12 atoms, 144 k-points): 1.8 min on 16 vCPUs (Intel Xeon).", "r²SCAN DFPT permittivity and Born charges with their ground state (12 atoms, 144 k-points, further k-points of its own for the field's response): 37 s on 16 vCPUs (AMD EPYC).", "Together these used 39 vCPU-minutes."]}}